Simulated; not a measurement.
{"formula": "NpSe2Br2", "space_group": "C2/m", "property": "altermagnetism and spin splitting", "method": {"name": "r²SCAN+rVV10", "program": "dft", "known_error": "Its classing of a given order agreed with a second analysis for all 137 antiferromagnets in our tests, so it is as sure as the calculated order and structure."}, "notes": ["These values belong to the calculated collinear order, which may well not be the real one, and another order would have others.", "The values leave out spin–orbit coupling.", "The remaining notes are on the crystal's structure and ground state.", "A partly filled 5f shell has several states in r²SCAN, and a calculation can end in one that is up to 0.1 eV per atom above the lowest, with another gap and another ranking of the magnetic orders.", "The moments on neptunium are the spins alone, without the orbital moment, which opposes the spin and is usually as large or larger. The real moments on neptunium, and their order, may be quite different, or they may vanish.", "r²SCAN puts the filled 5f levels of neptunium too high and the empty ones too low, so the real gap may be much wider than r²SCAN's, as it was by 1.5 to 2 eV in our tests of three dioxides.", "r²SCAN+rVV10 can choose the wrong magnetic order, or give one to a crystal that really has none."], "caution": "The crystal's structure or ground state is in some doubt; see the notes after the results.", "values": {"is_altermagnet": false, "largest_spin_moment_within_a_sphere_μB": 3.19}, "structure": {"cell": {"a": 7.013, "b": 13.457, "c": 7.066, "beta": 112.85}, "sites": [["Np", "4g", 0, 0.1462, 0], ["Se", "4i", 0.1321, 0, 0.332], ["Se", "4i", 0.3347, 0, 0.1395], ["Br", "8j", 0.2676, 0.2977, 0.2492]], "relaxed_in": "r²SCAN+rVV10", "starting_structure": "a calculated one from the Alexandria database"}, "ground_state": {"method": "r²SCAN+rVV10", "program": "dft", "energy_above_hull_meV_per_atom": 49, "magnetic_order": "antiferromagnetic"}, "notes_on_the_results": {"notes": ["In the calculated order, spins are opposed in all of the Np–Np pairs at 3.94 Å and in half at 4.48 Å. The real crystal's pattern can be another.", "It isn't an altermagnet, since a translation takes one spin's atoms to the other's, which makes the two spins' bands the same at every k-point. None of the orders that were searched is one.", "The remaining notes are on the crystal's structure and ground state.", "The crystal's relaxation moved far from the starting structure.", "In its magnetic order, a distortion shifts atoms by up to 0.04 Å, which is averaged out in the structure that is given."]}}